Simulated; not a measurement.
{"formula": "Ca5MnS6", "space_group": "C2/m", "property": "Bader charges", "method": {"name": "r²SCAN, with Bader's analysis of the density", "program": "our DFT code", "known_error": "In our tests on over 100 crystals, our DFT code's and VASP's mean charges of an element differed by 0.01 e in the median, and by about 0.3 e at most, in perchlorates, where our DFT code's match a calculation with all the electrons."}, "notes": ["A Bader charge is not an oxidation state: in a salt it's usually smaller, and in an alloy it also counts how the atoms share the space.", "Our own script averages the atoms' charges, and gives any maximum of the density on a bond between two like atoms of a non-metal or metalloid to those atoms.", "The remaining notes are on the crystal's structure and ground state.", "r²SCAN can choose the wrong magnetic order, or give one to a crystal that really has none."], "caution": "The crystal's structure or ground state is in some doubt; see the notes after the results.", "structure": {"cell": {"a": 6.878, "b": 11.918, "c": 6.876, "beta": 109.46}, "sites": [["Ca", "2a", 0, 0, 0], ["Ca", "4g", 0, 0.333, 0], ["Ca", "4h", 0, 0.1665, 0.5], ["Mn", "2d", 0, 0.5, 0.5], ["S", "4i", 0.2593, 0, 0.7417], ["S", "8j", 0.2425, 0.3387, 0.7438]], "relaxed_in": "r²SCAN", "starting_structure": "a calculated one from the Alexandria database"}, "values": {"mean_charges_e": {"Ca": 1.51, "Mn": 1.3, "S": -1.48}, "mean_basin_volumes_Å3": {"Ca": 13.1, "Mn": 12.8, "S": 31.2}}, "ground_state": {"method": "r²SCAN", "program": "our DFT code", "energy_above_hull_meV_per_atom": 38, "magnetic_order": "antiferromagnetic"}, "notes_on_the_results": {"notes": ["The remaining notes are on the crystal's structure and ground state.", "Without a U, the gap in r²SCAN of a compound with moments on an open d shell can be several times too narrow."]}, "run_times": {"this_property": ["Our DFT code, r²SCAN single point with Bader charges (24 atoms, 80 k-points, spin-polarised): 28 s on 16 vCPUs (AMD EPYC)."]}}